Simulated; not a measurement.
{"material": "amorphous Ho₀.₇Hf₀.₃O₁.₆₅ on 4H-SiC", "family": "amorphous insulators on GaN and silicon carbide", "design": {"channel": "4H-SiC", "host": "Ho", "guest": "Hf", "share": 0.3, "nitrogen": 0}, "what": "one cell of amorphous Ho₀.₇Hf₀.₃O₁.₆₅", "formula": "Hf11Ho26O61", "method": "Quenched from the melt with the learned potential PET-MAD, which also gave the vibrations, and relaxed with its cell in r²SCAN (our DFT code). The gap with vibrations is from one snapshot, so its difference from the gap at rest is noisy. A gap is at Γ. It passes over one filled level for every 20 anions, and up to as many empty ones that are spread over fewer than ten atoms. The optical permittivity is from r²SCAN in VASP.", "check_against_measurements": {"summary": "Barriers for holes were compared with 18 photoemission values from three groups, mostly of simple oxides on GaN. A change of insulator within one group's values was 0.63 eV off, against 1.03 eV for predicting no change, but among the metal oxides alone it was hardly better than predicting no change. Barriers for electrons failed the same check (1.6 eV off, no better than no change), and oxynitrides, the interface's own dipole and the other properties are unchecked.", "properties": {"barrier for holes": {"bar": "missed, with an error in a change of 0.63 eV, where 0.5 was allowed and predicting no change gives 1.03", "least_change_taken_as_resolved": "0.65 eV"}}, "failed": {"barrier for electrons": "an error in a change of 1.63 eV, against a bar of 0.50 and 1.60 for predicting no change"}}, "known_limit": "Against 12 measured cases on GaN and SiC, ten of this method's conduction edges were within about 0.8 eV, as often high as low. MgO's was about 3 eV too low, and that of an oxide of Al and Ti 1.5 eV too high. So a change in the barrier for electrons between insulators was no better than predicting none. Where our DFT code holds a lanthanide's 4f shell in the core, it uses pslibrary's PAW files with an added f projector. That projector was set by agreement with VASP, so a repeat in VASP isn't wholly independent.", "caveats": ["The learned potential treated Ho as Y. DFT has Ho with its 4f shell in the core, so the edges leave out any 4f levels.", "By our own rule, a cell is partly crystallised if its cations' strongest Bragg peak is over half a perfect crystal's. Glassy ones have 0.15 to 0.4 of it, and some lie between.", "The hybrid's gaps of these glasses can miss those of real films by about 2 eV either way. Silica's is 9.9 eV against a measured 8.9 (Afanas'ev and Stesmans, 2000), and MgO's barriers on GaN are 2.3 eV for holes and 0.1 for electrons, against a measured 1.2 and 2.8 (Supardan and colleagues, 2019)."], "quench_ps": 13.8, "partly_crystallised": false, "density_g_cm3": 8.746, "optical_permittivity_zz": 3.872, "gap_ev": {"r2scan": 3.854, "hse06": 4.867, "dielectric_dependent_pbe0": 5.675, "dielectric_dependent_pbe0_with_vibrations": 5.327}, "cations": {"Hf": {"anions_around": 6.091, "median_bond_angstrom": 2.101}, "Ho": {"anions_around": 6.346, "median_bond_angstrom": 2.273}}, "largest_force_left_ev_angstrom": 0.062, "structure_from_learned_potential": {"lattice_angstrom": [[11.175, 0.0, 0.0], [0.0, 11.175, 0.0], [0.0, 0.0, 11.175]], "sites_fractional": [["Hf", 0.6839, 0.8205, 0.3235], ["Hf", 0.1517, 0.6873, 0.4418], ["Hf", 0.5124, 0.4185, 0.8248], ["Ho", 0.4824, 0.1242, 0.787], ["Ho", 0.608, 0.3692, 0.3233], ["O", 0.5138, 0.3016, 0.677], ["O", 0.6368, 0.3408, 0.9349], ["Ho", 0.5199, 0.2483, 0.0663], ["O", 0.6877, 0.2486, 0.1668], ["O", 0.5935, 0.7546, 0.6977], ["O", 0.6711, 0.5322, 0.2361], ["O", 0.9146, 0.3602, 0.5689], ["O", 0.014, 0.8401, 0.4358], ["Hf", 0.9389, 0.9908, 0.511], ["O", 0.0009, 0.6782, 0.1226], ["O", 0.8124, 0.3012, 0.7896], ["O", 0.9031, 0.3957, 0.0197], ["O", 0.9364, 0.4113, 0.2589], ["Ho", 0.5242, 0.602, 0.1249], ["O", 0.6369, 0.0747, 0.678], ["Ho", 0.1638, 0.1315, 0.4132], ["O", 0.2174, 0.9826, 0.9233], ["Hf", 0.6474, 0.693, 0.8645], ["O", 0.5334, 0.7526, 0.2575], ["Ho", 0.1603, 0.6096, 0.7503], ["O", 0.5299, 0.7793, 0.9728], ["Ho", 0.9431, 0.7603, 0.9414], ["Ho", 0.7811, 0.1128, 0.2793], ["O", 0.6684, 0.9681, 0.2106], ["O", 0.135, 0.0098, 0.157], ["O", 0.915, 0.1683, 0.1114], ["O", 0.4178, 0.318, 0.4153], ["O", 0.9503, 0.6416, 0.7665], ["O", 0.3027, 0.7783, 0.4681], ["O", 0.1761, 0.7627, 0.266], ["Ho", 0.222, 0.3653, 0.9188], ["Ho", 0.4758, 0.1095, 0.4826], ["O", 0.3806, 0.0127, 0.6628], ["O", 0.3368, 0.6516, 0.1064], ["O", 0.7022, 0.0959, 0.9363], ["Ho", 0.0416, 0.4208, 0.4329], ["O", 0.5269, 0.9089, 0.4599], ["O", 0.9851, 0.605, 0.4377], ["O", 0.9707, 0.0834, 0.3607], ["Ho", 0.3723, 0.8593, 0.3078], ["Ho", 0.3371, 0.4159, 0.5768], ["Ho", 0.4128, 0.7936, 0.6169], ["Ho", 0.3053, 0.3688, 0.2584], ["O", 0.7874, 0.6211, 0.9663], ["O", 0.3569, 0.2021, 0.165], ["Hf", 0.0389, 0.0419, 0.9938], ["O", 0.9434, 0.1499, 0.8805], ["O", 0.3305, 0.4703, 0.775], ["O", 0.1902, 0.5422, 0.5573], ["O", 0.7175, 0.7187, 0.4903], ["O", 0.5275, 0.564, 0.9266], ["Ho", 0.171, 0.926, 0.7268], ["Ho", 0.3247, 0.7906, 0.9652], ["Ho", 0.0147, 0.249, 0.6849], ["O", 0.0964, 0.0501, 0.5905], ["O", 0.8179, 0.7539, 0.2403], ["O", 0.9301, 0.9184, 0.0631], ["O", 0.7457, 0.849, 0.8858], ["O", 0.7749, 0.9553, 0.4232], ["Hf", 0.6285, 0.5862, 0.5763], ["Ho", 0.6722, 0.9049, 0.5895], ["Ho", 0.0027, 0.8557, 0.2345], ["Ho", 0.8251, 0.0173, 0.7951], ["O", 0.1659, 0.4358, 0.0936], ["O", 0.6566, 0.1928, 0.4212], ["O", 0.8691, 0.1226, 0.6212], ["O", 0.4564, 0.5876, 0.5678], ["O", 0.3319, 0.0454, 0.3769], ["O", 0.0729, 0.4109, 0.8009], ["O", 0.1475, 0.2046, 0.0123], ["O", 0.1973, 0.5357, 0.3157], ["O", 0.6716, 0.437, 0.4978], ["Ho", 0.6158, 0.9444, 0.0276], ["Hf", 0.1688, 0.6161, 0.1456], ["Hf", 0.7976, 0.2446, 0.9719], ["Ho", 0.7303, 0.2707, 0.6032], ["O", 0.0071, 0.9264, 0.8414], ["O", 0.1714, 0.2876, 0.5442], ["O", 0.4059, 0.2896, 0.9026], ["O", 0.1537, 0.678, 0.9483], ["O", 0.3673, 0.9117, 0.1212], ["O", 0.4639, 0.0678, 0.9766], ["Ho", 0.8435, 0.5613, 0.1673], ["Hf", 0.2906, 0.064, 0.0771], ["O", 0.1303, 0.2791, 0.2904], ["Hf", 0.0259, 0.3088, 0.1427], ["O", 0.677, 0.5331, 0.744], ["Ho", 0.8723, 0.4785, 0.8373], ["Ho", 0.9174, 0.7098, 0.5824], ["O", 0.109, 0.7568, 0.625], ["O", 0.8576, 0.8844, 0.6431], ["O", 0.4715, 0.4161, 0.1717], ["O", 0.3003, 0.7735, 0.7695]]}, "structure_after_r2scan": {"lattice_angstrom": [[11.214, 0.121, 0.121], [0.121, 11.174, -0.134], [0.121, -0.134, 10.956]], "sites_fractional": [["Hf", 0.6772, 0.8249, 0.3189], ["Hf", 0.1467, 0.6883, 0.4439], ["Hf", 0.4922, 0.4037, 0.8287], ["Ho", 0.4725, 0.1192, 0.7838], ["Ho", 0.6054, 0.3699, 0.3232], ["O", 0.5086, 0.2972, 0.6773], ["O", 0.6225, 0.3268, 0.9319], ["Ho", 0.5213, 0.2361, 0.0692], ["O", 0.6873, 0.2533, 0.1703], ["O", 0.5915, 0.763, 0.6963], ["O", 0.6696, 0.5314, 0.2365], ["O", 0.9145, 0.3397, 0.5563], ["O", 0.0099, 0.8321, 0.4379], ["Hf", 0.9341, 0.9847, 0.5113], ["O", 0.0027, 0.681, 0.1251], ["O", 0.807, 0.3138, 0.7898], ["O", 0.8994, 0.4003, 0.0244], ["O", 0.9372, 0.4225, 0.2678], ["Ho", 0.5333, 0.5964, 0.1128], ["O", 0.6394, 0.0698, 0.698], ["Ho", 0.1571, 0.1287, 0.406], ["O", 0.2184, 0.994, 0.9148], ["Hf", 0.6611, 0.6954, 0.8561], ["O", 0.5347, 0.7528, 0.2439], ["Ho", 0.1683, 0.6172, 0.7546], ["O", 0.5351, 0.7714, 0.9717], ["Ho", 0.9397, 0.7659, 0.9525], ["Ho", 0.7791, 0.1101, 0.2763], ["O", 0.6562, 0.977, 0.2132], ["O", 0.1344, 0.0103, 0.1574], ["O", 0.9144, 0.1757, 0.1163], ["O", 0.417, 0.3245, 0.4094], ["O", 0.9746, 0.6456, 0.7876], ["O", 0.3057, 0.7641, 0.4645], ["O", 0.1773, 0.7681, 0.2647], ["Ho", 0.2097, 0.3592, 0.9167], ["Ho", 0.4672, 0.1037, 0.4733], ["O", 0.3826, 0.013, 0.6507], ["O", 0.3463, 0.6469, 0.1043], ["O", 0.7107, 0.0943, 0.9576], ["Ho", 0.0457, 0.4205, 0.4385], ["O", 0.5242, 0.9082, 0.4541], ["O", 0.9836, 0.6015, 0.4589], ["O", 0.9707, 0.0675, 0.3542], ["Ho", 0.3686, 0.8511, 0.3024], ["Ho", 0.3368, 0.4155, 0.576], ["Ho", 0.4152, 0.7874, 0.6122], ["Ho", 0.3049, 0.3726, 0.2536], ["O", 0.7903, 0.6231, 0.9719], ["O", 0.3541, 0.2011, 0.1657], ["Hf", 0.034, 0.0483, 0.9967], ["O", 0.939, 0.1545, 0.8782], ["O", 0.3218, 0.4671, 0.7821], ["O", 0.1934, 0.5417, 0.5605], ["O", 0.7108, 0.7231, 0.4784], ["O", 0.5498, 0.5571, 0.8982], ["Ho", 0.1679, 0.9266, 0.7254], ["Ho", 0.335, 0.787, 0.9637], ["Ho", 0.0118, 0.2404, 0.6817], ["O", 0.0914, 0.0495, 0.588], ["O", 0.8154, 0.7612, 0.2322], ["O", 0.9257, 0.9297, 0.072], ["O", 0.7518, 0.8492, 0.8913], ["O", 0.7722, 0.9577, 0.4221], ["Hf", 0.6397, 0.591, 0.5698], ["Ho", 0.6673, 0.9089, 0.5884], ["Ho", 0.0034, 0.8627, 0.2384], ["Ho", 0.8219, 0.0169, 0.8012], ["O", 0.1628, 0.4392, 0.0916], ["O", 0.6509, 0.1892, 0.4223], ["O", 0.8639, 0.1178, 0.627], ["O", 0.4646, 0.5824, 0.5832], ["O", 0.3256, 0.0393, 0.3701], ["O", 0.068, 0.4028, 0.7964], ["O", 0.1409, 0.2068, 0.0162], ["O", 0.193, 0.5388, 0.315], ["O", 0.6739, 0.4325, 0.5008], ["Ho", 0.6145, 0.9401, 0.0287], ["Hf", 0.1729, 0.6213, 0.1413], ["Hf", 0.7933, 0.2514, 0.9746], ["Ho", 0.731, 0.267, 0.6028], ["O", 0.0062, 0.9269, 0.845], ["O", 0.1753, 0.283, 0.5442], ["O", 0.3921, 0.2798, 0.9095], ["O", 0.1664, 0.6851, 0.9556], ["O", 0.3647, 0.911, 0.1163], ["O", 0.4675, 0.0603, 0.9718], ["Ho", 0.8442, 0.5669, 0.1725], ["Hf", 0.287, 0.0638, 0.0748], ["O", 0.1292, 0.2818, 0.2915], ["Hf", 0.0224, 0.3157, 0.1464], ["O", 0.7514, 0.5854, 0.7125], ["Ho", 0.8849, 0.4827, 0.8399], ["Ho", 0.9136, 0.7035, 0.608], ["O", 0.1059, 0.7596, 0.63], ["O", 0.8489, 0.8824, 0.6451], ["O", 0.4728, 0.414, 0.165], ["O", 0.3, 0.7764, 0.7659]]}, "run_times": ["r²SCAN and HSE06 on the channel's crystal in our DFT code (8 atoms): 8 s on 16 vCPUs (Intel Xeon).", "melt, quench and vibrations of the glass with PET-MAD, 6 runs (98 atoms): 1,692 to 2,451 s each on 4 vCPUs (AMD EPYC).", "r²SCAN relaxation of the glass in our DFT code, 6 runs (98 atoms): 206 to 515 s each on 16 vCPUs (Intel Xeon).", "levels of the glass in our DFT code, once with HSE06 and twice with dielectric-dependent PBE0, 6 runs (98 atoms): 301 to 1,038 s each on 16 vCPUs (AMD EPYC, Intel Xeon).", "melt and quench of the insulator on the channel with PET-MAD, 10 runs (270 atoms): 1,234 to 2,832 s each on 16 vCPUs (AMD EPYC).", "r²SCAN relaxation of the stack in our DFT code, 10 runs (366 atoms): 221 to 665 s each on 16 vCPUs (AMD EPYC, Intel Xeon)."]}